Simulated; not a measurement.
{"formula": "K3AgSe4", "space_group": "Immm", "property": "relaxed structure and formation energy", "method": {"name": "r²SCAN+rVV10", "program": "dft"}, "notes": ["A learned potential took the relaxation's first steps, and DFT finished it. No distortion of lower symmetry was looked for, except any that an order of spins or orbitals brings, so the crystal may be unstable against one.", "The hull is built from a list of measured and predicted phases of these elements, in the same method. Most of those were relaxed by a learned potential and then loosely by DFT, which in a few left the potential's cell as it was.", "In our tests the cohesive energies of 22 transition metals missed by 0.4 eV per atom on average, and a compound carries its elements' errors in proportion.", "The states at the Fermi level are averaged over about 0.1 eV.", "A label such as K1 counts that element's sites, in the structure's order.", "The formation energy is relative to bcc K, fcc Ag and trigonal Se.", "Our list of phases has no other structure of this formula, so none was compared."], "structure": {"cell": {"a": 4.966, "b": 5.785, "c": 17.175}, "sites": [["K", "2a", 0, 0, 0], ["K", "4j", 0.5, 0, 0.3015], ["Ag", "2c", 0.5, 0.5, 0], ["Se", "8l", 0, 0.287, 0.3789]], "relaxed_in": "r²SCAN+rVV10", "before_relaxation": {"source": "a calculated one from the Alexandria database", "space_group": "Immm", "cell": {"a": 5.188, "b": 5.739, "c": 17.474}, "sites": [["K", "2a", 0, 0, 0], ["K", "4j", 0.5, 0, 0.3027], ["Ag", "2c", 0.5, 0.5, 0], ["Se", "8l", 0, 0.2712, 0.3791]]}}, "values": {"formation_energy_eV_per_atom": -0.815, "energy_above_hull_meV_per_atom": 84, "cohesive_energy_eV_per_atom": 2.91, "band_gap_eV": 0.0, "states_at_fermi_level_per_eV_per_atom": 0.47, "unenhanced_sommerfeld_coefficient_mJ_per_K2_per_mol_of_atoms": 1.1, "density_g_per_cm3": 3.64, "volume_Å3_per_atom": 30.84, "magnetic_order": "none", "dimensions_of_bonding": 3, "is_polar": false, "nearest_neighbours_Å": {"Se–Se": 2.46, "Ag–Se": 2.66, "K–Se": 3.27}, "neighbours": {"K1": "8 Se at 3.47 Å", "K2": "6 Se (4 at 3.27 and 2 at 3.33 Å)", "Ag": "4 Se at 2.66 Å [AgSe₄ square, angles 77 to 103°]", "Se": "1 Se at 2.46 Å, 1 Ag at 2.66 Å (Se–Se–Ag 129°) and 5 K (2 at 3.27, 1 at 3.33 and 2 at 3.47 Å)"}, "shortest_distances_of_other_pairs_Å": {"K–Ag": 3.81}, "lowest_mixture_of_other_formulas": [{"formula": "K2Se3", "space_group": "Cmc2_1", "share_of_atoms": 0.625, "formation_energy_eV_per_atom": -0.957, "structure_is_from": "the Materials Project"}, {"formula": "KAgSe", "space_group": "P6_3/mmc", "share_of_atoms": 0.375, "formation_energy_eV_per_atom": -0.803, "structure_is_by_analogy": true}], "energy_above_that_mixture_meV_per_atom": 84}, "notes_on_the_results": {"notes": ["The KAgSe in the mixture lies 8 meV per atom below a measured form, which is in space group P4/nmm (COD 1509424).", "The relaxed crystal is itself among the listed phases, one from Alexandria.", "No lower state came from starting with parallel spins. The first, coarse run had moments, which died in the relaxation."], "on_the_method": {"known_error": "On compounds with a large volume per atom in our tests, it missed measured formation enthalpies by 0.06 eV per atom and volumes by 1.7% on average. Its competing phases and elements may have used any of our builds. Put on one zero, their energies agreed within 0.13 meV per atom in nine of ten, but about one magnetic run in fifty ended in another state."}}, "run_times": {"relaxation_and_ground_state": ["The learned potential PET-MAD, first guess at the structure, which DFT may not use (8 atoms): 7 s on 4 vCPUs (AMD EPYC).", "r²SCAN+rVV10 single point, 4 runs (8 atoms): from 12 s (144 k-points, light settings) to 25 s (36 k-points, spin-polarised) on 4 vCPUs (Intel Xeon), summing to 79 s.", "r²SCAN+rVV10 single point (8 atoms, 392 k-points): 12 s on 16 vCPUs (Intel Xeon).", "r²SCAN+rVV10 relaxation, 3 runs (8 atoms): from 22 s (200 k-points, spin-polarised, 7 steps) to 39 s (392 k-points, 6 steps) on 16 vCPUs (Intel Xeon), summing to 91 s.", "r²SCAN+rVV10 single point with band energies (8 atoms, 200 k-points, bands at 184 k-points): 15 s on 16 vCPUs (Intel Xeon).", "Together these used 37 vCPU-minutes."]}}